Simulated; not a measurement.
{"formula": "Ta2GaC", "space_group": "P6_3/mmc", "property": "surface energy and work function", "of": {"face": "(0 0 0 1)", "terminations": ["Ga, with Ta at 2.16 Å beneath it as cut", "Ta, with C at 1.23 Å beneath it as cut"]}, "method": {"name": "r²SCAN on a slab", "program": "dft", "known_error": "In our r²SCAN tests, work functions were 0.2 eV too low on average and up to 0.7 (37 faces of 16 crystals), and five elements' mean surface energies within 21% of measurement; compounds' are untested."}, "notes": ["The surface stress is rough: in our test on one face of a metal, it went from 0.8 to 1.9 N/m with the mesh and the thickness.", "The cut breaks 35.9 Ta–Ga (2.81 Å) bonds per nm², for the two new faces together.", "The slab's two sides differ, so its energy and stress are their means, and any pair of numbers is in the order of the terminations.", "The slab is bare and stoichiometric. A learned potential (PET-OMat) chose its cut and starting positions, from which r²SCAN relaxed it, with its middle held. A reconstruction may have been missed, and no other thickness was tried.", "The values leave out spin–orbit coupling."], "structure": {"cell": {"a": 3.105, "c": 13.572}, "sites": [["Ta", "4f", "1/3", "2/3", 0.5909], ["Ga", "2c", "1/3", "2/3", 0.25], ["C", "2a", 0, 0, 0]], "relaxed_in": "r²SCAN", "starting_structure": "a calculated one from the Materials Project", "slab": {"atoms": 8, "thickness_A": 13.6, "surface_cell": {"a": 3.1, "b": 3.1, "gamma": 120.0}}}, "values": {"mean_surface_energy_J_per_m2": 2.48, "work_function_eV": [4.45, 4.98], "mean_tensile_surface_stress_averaged_over_directions_N_per_m": 1.5, "outer_atoms_move_out_from_slab_middle_A": [{"Ga": 0.04}, {"Ta": -0.04}]}, "ground_state": {"method": "r²SCAN", "program": "dft", "energy_above_hull_meV_per_atom": 0, "magnetic_order": "none"}, "run_times": {"this_property": ["The learned potential PET-OMat, screening and relaxations of candidate slabs, 3 runs (at most 112 atoms): from 46 s (1 face) to 3.0 min (13 faces) on 16 vCPUs (Intel Xeon), summing to 4.6 min.", "r²SCAN relaxation in a fixed cell (8 atoms, 144 k-points, cell with vacuum, 4 steps): 21 s on 4 vCPUs (AMD EPYC).", "r²SCAN relaxation in a fixed cell, 4 runs (cell with vacuum): from 3.7 min (32 atoms, 36 k-points, 5 steps) to 11 min (64 atoms, 18 k-points, 5 steps) on 16 vCPUs, summing to 27 min.", "r²SCAN single point, 4 runs (8 atoms): from 12 s (1,620 k-points) to 1.7 min (1,800 k-points) on 4 vCPUs (Intel Xeon), summing to 3.5 min.", "r²SCAN single point, 6 runs: from 34 s (16 atoms, 900 k-points) to 2.6 min (64 atoms, 36 k-points, cell with vacuum) on 16 vCPUs, summing to 8.9 min.", "Together these used 11 vCPU-hours.", "These runs were for 5 cuts of its faces together."]}}